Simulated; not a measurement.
{"material": "P-6m2 NbN(10-10) on C2/m Ni₃Sn₄(001)", "family": "joints between two conductors", "design": {"substrate": "Ni3Sn4", "film": "NbN P-6m2", "fit": 1}, "method": "One abrupt interface between two stoichiometric slabs in vacuum, at 0 K, with the film strained to the substrate. Indices are on the axes of each space group's standard setting. Each crystal was relaxed beforehand in r²SCAN+rVV10 in VASP. The learned potential PET-MAD ranked its faces and endings, and with D3 chose the arrangement, and but for magnetic metals and some other magnets set the film's thinning and inner displacements and each slab's far face, which DFT holds as they are. r²SCAN+rVV10 in our DFT code (PAW, 480 eV, dipole correction) relaxed up to 6 Å on each side of the interface, and the same atoms of each slab alone, for up to three pairs of endings. The values are those of the pair with the highest work of separation less the cost of its two cuts, which is the potential's less what the bare slabs gain in DFT.", "check_against_measurements": {"summary": "The works were compared with published values for 30 pairs. The 6 pairs of solid elements, whose values rest on estimated surface energies, were 0.27 J/m² off (root mean square), but the 24 of a metal on a carbide, nitride or boride, mostly measured as liquid drops and then raised by 28% (the median by which the solid metals' calculated surface energies exceed their liquids' measured surface tensions), were 1.3 J/m² too high on average, and their differences hardly beat predicting none (1.15 against 1.26 J/m²). The work functions of 41 faces, nearly all of elements, were 0.31 eV off, and 0.11 eV too low on average. Works between other compounds, and the distance, are unchecked. About a fifth of the library was added after this comparison: most of its magnets, ordered alloys and semimetals, every crystal of over 24 atoms, and those with Pr, Nd or a noble gas.", "properties": {"work of separation": {"bar": "missed, with an error in a change of 1.18 J/m², against a bar of 0.45 and 1.44 for predicting no change", "least_change_taken_as_resolved": "1.45 J/m²"}, "contact potential": {"bar": "missed, with an error in a change of 0.41 eV, against a bar of 0.30 and 0.82 for predicting no change", "least_change_taken_as_resolved": "0.45 eV"}}}, "warnings": ["Nothing tests how far the two crystals would react in time, or whether this interface could be grown. Other faces, endings or oxygen contents can give very different values."], "substrate": {"formula": "Ni3Sn4", "space_group": "C2/m", "lattice_lengths_A": [12.135, 4.041, 5.201], "face": "(001)", "cells_in_the_ending": 1, "outer_planes_before_relaxing": "NiSn, Sn at 0.7 Å, Ni at 1.7 Å, Sn at 2.6 Å", "on_the_relaxed_bare_face": "each element's outermost atom lies at a depth of 0.0 Å for Sn and 0.1 Å for Ni", "bare_work_function_eV": 4.41}, "film": {"formula": "NbN", "space_group": "P-6m2", "lattice_lengths_A": [2.948, 2.948, 2.873], "face": "(10-10)", "cells_in_the_ending": 1, "outer_planes_before_relaxing": "N, Nb at 0.9 Å, N at 2.6 Å", "on_the_relaxed_bare_face": "each element's outermost atom lies at a depth of 0.0 Å for N and 0.6 Å for Nb", "note": "The lattice lengths are the unstrained crystal's, and the bare levels the strained film's.", "bare_work_function_eV": 5.67}, "fit": "3 cells of NbN(10-10) on 1 of Ni₃Sn₄(001), with [1-213] along [010], in 24.5 Å² and 51 atoms; the film is strained by −0.5% and −3.0% in the plane and +1.1% along its normal", "values": {"work_of_separation_J_per_m2": 1.95, "shortest_distance_across_A": 1.91, "contact_potential_eV": 1.25}, "standard_errors": {}, "definitions": {"work_of_separation_J_per_m2": "The energy to part the interface into two relaxed slabs, with the film still strained.", "shortest_distance_across_A": "The shortest distance between an atom of the substrate and one of the film.", "contact_potential_eV": "The film's work function less the substrate's, on the bare faces that join."}, "search": ["the learned potential PET-MAD, with D3's dispersion, relaxed 32 placings, and has a work of separation of 1.97 J/m² for this one", "Ni₃Sn₄ ends, before relaxing and in one cell of its face, in NiSn, Sn at 0.7 Å, Ni at 1.7 Å, Sn at 2.6 Å", "NbN ends, before relaxing and in one cell of its face, in N, Nb at 0.9 Å, N at 2.6 Å"], "other_endings": [], "bonding": "shortest distance across 1.91 Å (N–Ni, the film's atom first); contacts within 1.17 times their covalent radii and 0.7 Å of both atoms' shortest: N–Ni 4.1 per nm² at 1.91 Å, N–Sn 8.2 per nm² at 2.21–2.44 Å", "structure": {"cell_A": [[4.041, 0.0, 0.0], [-2.02, 6.068, 0.0], [0.0, 0.0, 40.32]], "symbols": "Ni Sn Sn Ni Sn Sn Ni Ni Sn Sn Ni Sn Sn Ni Ni Sn Sn Ni Sn Sn Ni Nb N Nb N Nb N Nb N Nb N Nb N Nb N Nb N Nb N Nb N Nb N Nb N Nb N Nb N Nb N", "substrate_atoms": 21, "positions_from_the_learned_potential_A": [[-0.0, 0.56, 7.19], [2.02, 2.15, 7.1], [-0.0, 5.04, 7.56], [-0.0, 2.74, 8.61], [0.0, 0.36, 9.63], [2.02, 3.19, 10.16], [0.0, 4.87, 10.32], [2.02, 5.28, 11.96], [2.02, 0.92, 12.07], [0.0, 3.71, 12.7], [0.0, 1.36, 13.64], [2.02, 5.09, 14.59], [2.02, 1.81, 15.22], [0.0, 3.52, 15.33], [2.02, 3.91, 16.93], [-0.0, 5.59, 17.07], [0.0, 2.41, 17.73], [2.02, 6.06, 18.67], [2.02, 3.85, 19.86], [2.02, 0.58, 20.05], [-0.0, 2.22, 20.26], [0.02, 0.11, 33.22], [0.02, 2.13, 32.33], [3.05, 1.12, 30.65], [-0.99, 3.14, 29.77], [0.02, 0.11, 28.06], [0.02, 2.13, 27.19], [3.06, 1.12, 25.48], [-0.98, 3.14, 24.62], [2.05, 2.13, 22.89], [0.03, 2.12, 22.17], [0.02, 4.16, 33.22], [2.04, 0.11, 32.33], [-0.99, 5.16, 30.65], [1.03, 1.12, 29.77], [0.02, 4.15, 28.06], [2.04, 0.11, 27.19], [-0.98, 5.16, 25.48], [1.04, 1.12, 24.62], [0.03, 0.1, 22.91], [2.05, 0.08, 22.17], [2.04, 2.13, 33.22], [2.04, 4.15, 32.33], [1.03, 3.14, 30.65], [1.03, 5.16, 29.77], [2.04, 2.13, 28.06], [2.04, 4.15, 27.19], [1.04, 3.14, 25.48], [1.03, 5.16, 24.62], [0.03, 4.13, 22.88], [2.05, 4.18, 22.17]], "relaxed_positions_A": [[-0.0, 0.56, 7.19], [2.02, 2.15, 7.1], [-0.0, 5.04, 7.56], [-0.0, 2.74, 8.61], [0.0, 0.36, 9.63], [2.02, 3.19, 10.16], [0.0, 4.87, 10.32], [2.02, 5.28, 11.96], [2.02, 0.92, 12.07], [0.0, 3.71, 12.7], [0.0, 1.36, 13.64], [2.02, 5.09, 14.59], [2.02, 1.81, 15.22], [0.0, 3.52, 15.33], [2.02, 3.94, 16.96], [0.0, 5.61, 17.06], [-0.0, 2.42, 17.76], [2.03, 6.06, 18.67], [2.02, 3.82, 19.82], [2.03, 0.55, 20.05], [0.0, 2.2, 20.33], [0.02, 0.12, 33.24], [0.02, 2.14, 32.35], [3.05, 1.12, 30.67], [-1.0, 3.15, 29.79], [0.02, 0.11, 28.08], [0.02, 2.13, 27.21], [3.05, 1.12, 25.5], [-0.99, 3.14, 24.63], [2.04, 2.14, 22.91], [0.02, 2.13, 22.24], [0.02, 4.16, 33.24], [2.04, 0.11, 32.35], [-1.0, 5.17, 30.67], [1.02, 1.12, 29.79], [0.02, 4.16, 28.08], [2.04, 0.11, 27.21], [-0.99, 5.17, 25.5], [1.03, 1.12, 24.63], [0.02, 0.11, 22.94], [2.04, 0.1, 22.21], [2.04, 2.14, 33.24], [2.04, 4.16, 32.35], [1.02, 3.15, 30.67], [1.02, 5.17, 29.79], [2.04, 2.13, 28.08], [2.04, 4.16, 27.21], [1.03, 3.14, 25.5], [1.03, 5.17, 24.63], [0.02, 4.14, 22.91], [2.04, 4.18, 22.23]], "largest_force_eV_per_A": 0.033}, "run_times": ["structure search with the learned potential PET-MAD and D3 (51 atoms): 137 s on 16 vCPUs (AMD EPYC).", "r²SCAN+rVV10 relaxation of a slab in our DFT code, 3 runs (21 to 51 atoms): 19 to 126 s each on 16 vCPUs (AMD EPYC).", "r²SCAN+rVV10 single point of a slab in our DFT code, 3 runs (21 to 51 atoms): 32 to 95 s each on 16 vCPUs (AMD EPYC)."]}